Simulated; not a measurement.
{"formula": "Ag5Au3S4", "space_group": "P1", "property": "electric field gradients and quadrupole couplings", "method": {"name": "r²SCAN", "program": "dft", "known_error": "These runs use's own PAW data, which differ from the ground state's."}, "notes": ["The gradients are for atoms at rest. Vzz is the tensor's principal value of largest size. A coupling is the size of eQVzz/h, for the isotope's tabulated quadrupole moment Q (Stone, IAEA, INDC(NDS)-0833, 2021). A site's number counts its element's sites in the structure's order.", "Spin–orbit coupling is left out, which can move the gradients at and beside Au. In our tests it moved some heavy elements' by next to nothing, and Bi's in Bi₂Se₃ by over half.", "The remaining notes are on the crystal's structure and ground state.", "r²SCAN puts Cu's and Ag's filled d levels too high, so such a compound's gap is typically 0.6 to 1.1 eV too narrow, and can close."], "caution": "The crystal's structure or ground state is in some doubt; see the notes after the results.", "values": {"sites": {"Ag1": {"Vzz_1e21_V_per_m2": -7.54, "asymmetry": 0.28}, "Ag2": {"Vzz_1e21_V_per_m2": -6.71, "asymmetry": 0.75}, "Ag3": {"Vzz_1e21_V_per_m2": -8.43, "asymmetry": 0.52}, "Ag4": {"Vzz_1e21_V_per_m2": -8.29, "asymmetry": 0.38}, "Ag5": {"Vzz_1e21_V_per_m2": -6.89, "asymmetry": 0.52}, "Au1": {"Vzz_1e21_V_per_m2": -38.6, "asymmetry": 0.18, "Vzz_axis": "towards a neighbouring S", "isotope": "197Au", "quadrupole_coupling_size_MHz": 510, "highest_NQR_line_MHz": 257}, "Au2": {"Vzz_1e21_V_per_m2": -43.1, "asymmetry": 0.15, "Vzz_axis": "towards a neighbouring S", "isotope": "197Au", "quadrupole_coupling_size_MHz": 571, "highest_NQR_line_MHz": 286}, "Au3": {"Vzz_1e21_V_per_m2": -44.3, "asymmetry": 0.16, "Vzz_axis": "towards a neighbouring S", "isotope": "197Au", "quadrupole_coupling_size_MHz": 586, "highest_NQR_line_MHz": 294}, "S1": {"Vzz_1e21_V_per_m2": 5.98, "asymmetry": 0.61, "isotope": "33S", "quadrupole_coupling_size_MHz": 10.0, "highest_NQR_line_MHz": 5.32}, "S2": {"Vzz_1e21_V_per_m2": -6.14, "asymmetry": 0.47, "isotope": "33S", "quadrupole_coupling_size_MHz": 10.3, "highest_NQR_line_MHz": 5.34}, "S3": {"Vzz_1e21_V_per_m2": -6.43, "asymmetry": 0.78, "isotope": "33S", "quadrupole_coupling_size_MHz": 10.8, "highest_NQR_line_MHz": 5.92}, "S4": {"Vzz_1e21_V_per_m2": 5.26, "asymmetry": 0.73, "isotope": "33S", "quadrupole_coupling_size_MHz": 8.82, "highest_NQR_line_MHz": 4.78}}}, "structure": {"cell": {"a": 4.853, "b": 5.395, "c": 10.101, "alpha": 93.04, "beta": 107.06, "gamma": 93.33}, "sites": [["Ag", "1a", 0, 0, 0], ["Ag", "1a", 0.1935, 0.257, 0.6865], ["Ag", "1a", 0.4726, 0.3396, 0.3743], ["Ag", "1a", 0.6096, -0.0032, 0.1691], ["Ag", "1a", 0.731, 0.4851, 0.0319], ["Au", "1a", 0.163, 0.7879, 0.2746], ["Au", "1a", 0.5572, 0.7282, 0.7748], ["Au", "1a", 0.8606, 0.765, 0.5306], ["S", "1a", 0.2845, 0.4856, 0.1308], ["S", "1a", 0.4328, 0.046, 0.9049], ["S", "1a", 0.7073, 0.4352, 0.639], ["S", "1a", 0.989, 0.0786, 0.4055]], "relaxed_in": "r²SCAN", "starting_structure": "a calculated one from the Alexandria database"}, "ground_state": {"method": "r²SCAN", "program": "dft", "energy_above_hull_meV_per_atom": 28, "magnetic_order": "none"}, "notes_on_the_results": {"notes": ["By Löwdin's projections in the DFT code, Au1's d orbitals hold 9.67 electrons, and dxy + dx²−y² − (dxz + dyz)/2 − dz² is +0.24, with z along the axis of Vzz; Au2's d orbitals hold 9.66 electrons, and dxy + dx²−y² − (dxz + dyz)/2 − dz² is +0.25, with z along the axis of Vzz; Au3's d orbitals hold 9.69 electrons, and dxy + dx²−y² − (dxz + dyz)/2 − dz² is +0.25, with z along the axis of Vzz. These counts move charge from anions to cations, so they compare only between sites with like neighbours, and to about 0.03 electron. A positive imbalance makes Vzz more positive, but uneven p orbitals, which aren't counted, often outweigh it.", "The gradient at Au1, Au2 and Au3 is less sure than the known error says. Those of linear gold(I) were 11 to 38% too small, and those of square-planar gold(III) up to 1.9 mm/s off, most of all where the measured one is near zero.", "The remaining notes are on the crystal's structure and ground state.", "The crystal's relaxation moved far from the starting structure."]}, "run_times": {"this_property": ["r²SCAN single point with electric field gradients (12 atoms, 160 k-points): 71 s on 4 vCPUs (Intel Xeon).", "r²SCAN single point (12 atoms, 160 k-points): 27 s on 16 vCPUs (AMD EPYC).", "Together these used 12 vCPU-minutes."]}}